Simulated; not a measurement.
{"formula": "SrLa7Cu3ZnO16", "space_group": "P1", "property": "relaxed structure and formation energy", "method": {"name": "r²SCAN", "program": "dft", "known_error": "On oxides and halides in our tests, it missed measured formation enthalpies by 0.07 eV per atom and volumes by 1% on average. Its competing phases and elements may have used any of our builds. Put on one zero, their energies agreed within 0.13 meV per atom in nine of ten, but about one magnetic run in fifty ended in another state."}, "notes": ["A learned potential took the relaxation's first steps, and DFT finished it. No distortion of lower symmetry was looked for, except any that an order of spins or orbitals brings, so the crystal may be unstable against one.", "The hull is built from a list of measured and predicted phases of these elements, in the same method. Most of those were relaxed by a learned potential and then loosely by DFT, which in a few left the potential's cell as it was.", "In our tests the cohesive energies of 22 transition metals missed by 0.4 eV per atom on average, and a compound carries its elements' errors in proportion.", "A label such as La1 counts that element's sites, in the structure's order.", "Our list of phases has no other structure of this formula, so none was compared.", "The relaxed crystal is itself among the listed phases, one from the Materials Project.", "r²SCAN can choose the wrong magnetic order, or give one to a crystal that really has none."], "caution": "Some of these results are doubtful; see the notes after them.", "values": {"formation_energy_eV_per_atom": -2.814, "energy_above_hull_meV_per_atom": 25, "cohesive_energy_eV_per_atom": 5.95, "band_gap_eV": 0.37, "density_g_per_cm3": 6.89, "volume_Å3_per_atom": 13.54, "magnetic_order": "antiferromagnetic", "kind_of_order_is_decided_in_this_method": true, "net_moment_μB_per_formula_unit": 0.0, "dimensions_of_bonding": 3, "is_polar": true, "nearest_neighbours_Å": {"Cu–O": 1.88, "Zn–O": 1.95, "La–O": 2.31, "Sr–O": 2.44}, "neighbours": {"Sr": "9 O at 2.44 to 2.89 Å", "La1, La2, La3, La5 and La7": "9 O at 2.31 to 3.12 Å", "La4 and La6": "9 O (8 at 2.33 to 2.76 and 1 at 3.08 to 3.10 Å)", "Cu1, Cu2 and Cu3": "6 O (4 at 1.88 to 1.89 and 2 at 2.32 to 2.48 Å)", "Zn": "6 O (4 at 1.95, 1 at 2.24 and 1 at 2.43 Å) [ZnO₆ octahedron, uneven bonds, angles 87 to 94°]", "O1": "1 Cu at 2.32 Å, 1 Sr at 2.44 Å and 4 La (3 at 2.46 to 2.69 and 1 at 3.04 Å)", "O2": "5 La (2 at 2.31 to 2.46 and 3 at 2.77 to 3.08 Å) and 1 Cu at 2.44 Å", "O3, O4, O13 and O14": "1 Cu at 1.88 to 1.89 Å, 1 Zn at 1.95 Å (Cu–O–Zn 169 to 176°) and 4 La at 2.57 to 2.74 Å", "O5, O6, O11 and O12": "2 Cu at 1.88 to 1.89 Å (170 to 177° apart), 3 La at 2.56 to 2.69 Å and 1 Sr at 2.63 to 2.78 Å", "O7": "5 La at 2.33 to 3.03 Å and 1 Cu at 2.46 Å", "O8 and O10": "5 La at 2.41 to 2.99 Å and 1 Zn at 2.24 to 2.43 Å", "O9": "3 La (1 at 2.34, 1 at 2.64 and 1 at 2.65 Å), 1 Cu at 2.40 Å and 2 Sr at 2.64 and 2.89 Å", "O15 and O16": "4 La (3 at 2.31 to 2.68 and 1 at 3.10 to 3.12 Å), 1 Cu at 2.46 to 2.48 Å and 1 Sr at 2.80 to 2.82 Å"}, "shortest_distances_of_other_pairs_Å": {"La–Cu": 3.16, "La–Zn": 3.19, "Sr–Cu": 3.21, "La–La": 3.67, "Sr–La": 3.69, "Cu–Cu": 3.76, "Cu–Zn": 3.82}, "lowest_mixture_of_other_formulas": [{"formula": "La4CuO7", "space_group": "C2/m", "share_of_atoms": 0.429, "formation_energy_eV_per_atom": -3.217, "structure_is_from": "Alexandria"}, {"formula": "La2CuO4", "space_group": "I4/mmm", "share_of_atoms": 0.25, "formation_energy_eV_per_atom": -2.874, "structure_is_from": "the Materials Project"}, {"formula": "SrLaCuO4", "space_group": "I4mm", "share_of_atoms": 0.25, "formation_energy_eV_per_atom": -2.497, "structure_is_from": "the Materials Project"}, {"formula": "ZnO", "space_group": "P6_3mc", "share_of_atoms": 0.071, "formation_energy_eV_per_atom": -1.636, "structure_is_from": "the Materials Project"}], "energy_above_that_mixture_meV_per_atom": 25}, "structure": {"cell": {"a": 5.413, "b": 7.099, "c": 10.347, "alpha": 72.48, "beta": 89.83, "gamma": 89.75}, "sites": [["Sr", "1a", 0.003, -0.0001, -0.0007], ["La", "1a", 0.0092, 0.9156, 0.6412], ["La", "1a", 0.0117, 0.4245, 0.1359], ["La", "1a", 0.4909, 0.6711, 0.8898], ["La", "1a", 0.4912, 0.1742, 0.3892], ["La", "1a", 0.5165, 0.2427, 0.7559], ["La", "1a", 0.5156, 0.759, 0.2427], ["La", "1a", 0.9968, 0.5013, 0.4985], ["Cu", "1a", 0.0029, 0.9666, 0.3163], ["Cu", "1a", 0.0043, 0.4571, 0.8223], ["Cu", "1a", 0.5052, 0.2099, 0.0688], ["Zn", "1a", 0.5036, 0.7016, 0.5657], ["O", "1a", 0.0448, 0.7229, 0.9078], ["O", "1a", 0.0493, 0.2392, 0.4115], ["O", "1a", 0.248, 0.8295, 0.4364], ["O", "1a", 0.2496, 0.5629, 0.6915], ["O", "1a", 0.2589, 0.084, 0.1948], ["O", "1a", 0.2601, 0.3286, 0.9409], ["O", "1a", 0.463, 0.4908, 0.1602], ["O", "1a", 0.4649, 0.9757, 0.6596], ["O", "1a", 0.5268, 0.9368, 0.9776], ["O", "1a", 0.5355, 0.4487, 0.4791], ["O", "1a", 0.7503, 0.1054, 0.201], ["O", "1a", 0.7501, 0.3485, 0.9479], ["O", "1a", 0.7567, 0.857, 0.4455], ["O", "1a", 0.7576, 0.5912, 0.7002], ["O", "1a", 0.9531, 0.186, 0.7189], ["O", "1a", 0.9548, 0.6776, 0.2339]], "relaxed_in": "r²SCAN", "before_relaxation": {"source": "a calculated one from the Alexandria database", "space_group": "P1", "cell": {"a": 5.547, "b": 7.092, "c": 10.373, "alpha": 72.87, "beta": 89.76, "gamma": 89.65}, "sites": [["Sr", "1a", 0, 0, 0], ["La", "1a", 0.0145, 0.9154, 0.642], ["La", "1a", 0.0172, 0.4238, 0.1349], ["La", "1a", 0.4849, 0.6726, 0.8901], ["La", "1a", 0.4862, 0.1748, 0.3894], ["La", "1a", 0.5205, 0.2416, 0.7562], ["La", "1a", 0.5205, 0.7582, 0.2418], ["La", "1a", 0.9904, 0.5005, 0.4976], ["Cu", "1a", 0.0025, 0.9679, 0.3173], ["Cu", "1a", 0.0042, 0.4578, 0.8215], ["Cu", "1a", 0.5059, 0.21, 0.0687], ["Zn", "1a", 0.5034, 0.6993, 0.5648], ["O", "1a", 0.0643, 0.7272, 0.9066], ["O", "1a", 0.0696, 0.2421, 0.4128], ["O", "1a", 0.245, 0.822, 0.435], ["O", "1a", 0.2477, 0.5544, 0.6879], ["O", "1a", 0.2584, 0.0788, 0.1951], ["O", "1a", 0.2589, 0.3256, 0.9379], ["O", "1a", 0.4452, 0.4935, 0.1581], ["O", "1a", 0.4454, 0.9772, 0.6625], ["O", "1a", 0.5393, 0.9368, 0.9792], ["O", "1a", 0.5527, 0.448, 0.4762], ["O", "1a", 0.7519, 0.1111, 0.2041], ["O", "1a", 0.7518, 0.3559, 0.9483], ["O", "1a", 0.7568, 0.8637, 0.4483], ["O", "1a", 0.7586, 0.5982, 0.7015], ["O", "1a", 0.9318, 0.1835, 0.7161], ["O", "1a", 0.9351, 0.6723, 0.2323]]}}, "notes_on_the_results": {"notes": ["Through its 9 O, Sr shares faces with 5 La and 4 Cu, edges with 4 La, and corners with 2 Sr, 6 La and 1 Cu. Through its 9 O, each La shares faces with 0 to 2 Sr, 3 to 5 La, 2 to 4 Cu and 0 to 2 Zn, edges with 0 to 2 Sr and 2 to 4 La, and corners with 0 to 2 Sr, 6 to 8 La, 0 to 1 Cu and 0 to 1 Zn. Through its 6 O, Cu1 shares faces with 1 Sr and 7 La, and corners with 2 La, 2 Cu (Cu–O–Cu 170 to 177°) and 2 Zn. Through its 6 O, Cu2 shares faces with 1 Sr and 7 La, and corners with 1 Sr, 1 La, 2 Cu (Cu–O–Cu 173 to 176°) and 2 Zn. Through its 6 O, Cu3 shares faces with 2 Sr and 6 La, and corners with 2 La and 4 Cu (Cu–O–Cu 170 to 177°). Through its 6 O, Zn shares faces with 8 La, and corners with 2 La and 4 Cu.", "The formation energy is relative to fcc Sr (ferromagnetic in r²SCAN, unlike the real metal; the moments lower that metal by about 8 meV per Sr atom), double hcp La, fcc Cu, hcp Zn and O₂ molecules.", "Against the structure on which the magnetic orders were first compared, the lowest one's relaxation shifts atoms by up to 0.06 Å.", "Whether the band gap is direct is left open, since the calculated cell, of 56 atoms, is nearly 8 copies of a smaller one, whose bands it folds together.", "Without a U, the gap in r²SCAN of a compound with moments on an open d shell can be several times too narrow."]}, "run_times": {"relaxation_and_ground_state": ["The learned potential PET-MAD, first guess at the structure, which DFT may not use (28 atoms): 12 s on 4 vCPUs (AMD EPYC).", "r²SCAN single point, 37 runs: from 22 s (28 atoms, 72 k-points, light settings) to 6.0 min (56 atoms, 120 k-points, spin-polarised) on 16 vCPUs, summing to 53 min.", "r²SCAN relaxation, 2 runs (spin-polarised, 7 steps): 3.0 min (28 atoms, 120 k-points) and 3.8 min (56 atoms, 30 k-points) on 16 vCPUs (AMD EPYC).", "r²SCAN single point, with its SCF unconverged, 2 runs (56 atoms, 48 k-points, spin-polarised, light settings): 19 to 21 min each on 16 vCPUs (AMD EPYC).", "r²SCAN single point, 2 runs (56 atoms, 48 k-points, spin-polarised, light settings): 16 to 17 min each on 32 vCPUs (AMD EPYC).", "r²SCAN single point, 2 runs (56 atoms, 36 k-points, spin-polarised, light settings): 6.7 to 15 min each on 16 vCPUs (AMD EPYC).", "r²SCAN single point with band energies, 3 runs (56 atoms, 120 k-points, spin-polarised): from 6.1 min (bands at 30 k-points) to 12 min (bands at 141 k-points) on 16 vCPUs (AMD EPYC), summing to 24 min.", "Together these used 56 vCPU-hours."]}}